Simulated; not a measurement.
{"formula": "Au5In", "space_group": "Cmmm", "property": "Mössbauer parameters", "of": {"nucleus": "197Au"}, "method": {"name": "r²SCAN", "program": "dft", "known_error": "Those of linear gold(I) were 11 to 38% too small, and those of square-planar gold(III) up to 1.9 mm/s off, most of all where the measured one is near zero."}, "notes": ["Spin–orbit coupling is left out, which can move the gradients at and beside Au and In. In our tests it moved some heavy elements' by next to nothing, and Bi's in Bi₂Se₃ by over half."], "caution": "The crystal's structure or ground state is in some doubt; see the notes after the results.", "structure": {"cell": {"a": 4.149, "b": 12.497, "c": 4.186}, "sites": [["Au", "2a", 0, 0, 0], ["Au", "4i", 0, 0.3312, 0], ["Au", "4j", 0, 0.1648, 0.5], ["In", "2c", 0.5, 0, 0.5]], "relaxed_in": "r²SCAN", "starting_structure": "a calculated one from the Alexandria database"}, "values": {"sites": {"Au1": {"isomer_shift_mm_per_s": null, "quadrupole_splitting_mm_per_s": -1.04, "Vzz_1e21_V_per_m2": -9.76, "asymmetry": 0.2, "Vzz_axis": "along b"}, "Au2": {"isomer_shift_mm_per_s": null, "quadrupole_splitting_mm_per_s": -0.46, "Vzz_1e21_V_per_m2": -4.31, "asymmetry": 0.02, "Vzz_axis": "along a"}, "Au3": {"isomer_shift_mm_per_s": null, "quadrupole_splitting_mm_per_s": -0.61, "Vzz_1e21_V_per_m2": -5.73, "asymmetry": 0.11, "Vzz_axis": "along c"}}}, "ground_state": {"method": "r²SCAN", "program": "dft", "energy_above_hull_meV_per_atom": 6, "magnetic_order": "none"}, "notes_on_the_results": {"notes": ["The parameters are for atoms at rest. Velocities are for the γ ray of 77.3 keV. The splitting has the sign of eQVzz, for the ground level's tabulated quadrupole moment Q of +547 mb (Stone, IAEA, INDC(NDS)-0833, 2021). A site's number counts its element's sites in the structure's order.", "At Au1 the isomer shift comes out as +0.16 mm/s.", "At Au2 the isomer shift comes out as −0.48 mm/s.", "At Au3 the isomer shift comes out as −0.38 mm/s.", "By Löwdin's projections in the DFT code, Au1's d orbitals hold 9.72 electrons, and dxy + dx²−y² − (dxz + dyz)/2 − dz² is −0.04, with z along the axis of Vzz; Au2's d orbitals hold 9.75 electrons, and dxy + dx²−y² − (dxz + dyz)/2 − dz² is −0.01, with z along the axis of Vzz; Au3's d orbitals hold 9.75 electrons, and dxy + dx²−y² − (dxz + dyz)/2 − dz² is −0.02, with z along the axis of Vzz. These counts move charge from anions to cations, so they compare only between sites with like neighbours, and to about 0.03 electron. A positive imbalance makes Vzz more positive, but uneven p orbitals, which aren't counted, often outweigh it.", "The isomer shift is against a source in Pt, from the density at the nucleus by a straight line that is fitted to the measured shifts of 12 sites. It misses those by nearly a fifth of their range, so the shift isn't given as a value.", "The remaining notes are on the crystal's structure and ground state.", "The crystal's relaxation began in space group P2/m with 6 atoms in the primitive cell, and ended within 0.03 Å of the higher symmetry of space group Cmmm.", "Another structure of this formula, one from Alexandria in space group R32, lies 6 meV per atom below the crystal."]}, "run_times": {"this_property": ["r²SCAN single point with electric field gradients (6 atoms, 3,900 k-points): 75 s on 4 vCPUs (Intel Xeon).", "r²SCAN single point with electric field gradients on a coarser k-mesh as a check (6 atoms, 1,728 k-points): 35 s on 4 vCPUs (Intel Xeon).", "r²SCAN single point (6 atoms, 768 k-points): 40 s on 4 vCPUs (Intel Xeon).", "Together these used 10 vCPU-minutes."]}}